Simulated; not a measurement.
{"material": "amorphous Ti₀.₉Dy₀.₁O₁.₉₅ on Ga₂AsP", "family": "amorphous insulators on silicon, germanium and other cubic channels", "design": {"channel": "Ga2AsP", "host": "Ti", "guest": "Dy", "share": 0.1, "nitrogen": 0}, "what": "one cell of amorphous Ti₀.₉Dy₀.₁O₁.₉₅", "formula": "Dy4Ti32O70", "method": "Quenched from the melt with the learned potential PET-MAD, which also gave the vibrations, and relaxed with its cell in r²SCAN (our DFT code). The gap with vibrations is from one snapshot, so its difference from the gap at rest is noisy. A gap is at Γ. It passes over one filled level for every 20 anions, and up to as many empty ones that are spread over fewer than ten atoms. The number of empty levels that are passed over is 1 in r²SCAN, 1 in HSE06, and in dielectric-dependent PBE0 1 at rest and 0 in the snapshot. So those four gaps may not all end on the same level. With no empty level passed over in each, and the same filled ones, the gaps would be 3.30, 4.48, 4.82 and 4.48 eV. Our DFT code is version 0.2.0, and VASP is version 6.6.1, in our patched build r10. PET-MAD gives forces in two ways, as the gradient of its energy and by a quicker direct prediction, which needn't agree with it. This cell was quenched with the gradient, and the glasses in the method's own check against measurements with the direct forces. The optical permittivity is from r²SCAN in VASP.", "check_against_measurements": {"summary": "This method failed its check, against internal photoemission from one group on 12 channels and photoemission from seven groups on silicon. Between channels, a change in the insulator's conduction edge over the channel's valence edge was 0.68 eV off (root mean square), where 0.5 was allowed and predicting no change gives 0.70. A change of insulator was 0.69 eV off for electrons, against 0.64, and 0.87 for holes, against 0.92. Without silica, both were about twice as far off as predicting no change. Against internal photoemission, the conduction edges of insulators other than silica lay 0.5 eV too low on silicon, on average, and 0.5 eV too high on germanium. Barriers for holes were 0.7 eV too high on average, and Al₂O₃'s and HfO₂'s on silicon 0.9 to 2.3 eV too high. Nine of the alloy channels weren't compared, SiGe among them. The channel's gap, which the barrier for electrons subtracts, is unchecked, as are the density, the permittivity and the bonds.", "properties": {}}, "known_limit": "Where our DFT code holds a lanthanide's 4f shell in the core, it uses pslibrary's PAW files with an added f projector. That projector was set by agreement with VASP, so a repeat in VASP isn't wholly independent.", "caveats": ["The learned potential treated Dy as Y. DFT has Dy with its 4f shell in the core, so the edges leave out any 4f levels.", "By our own rule, a cell is partly crystallised if its cations' strongest Bragg peak is over half a perfect crystal's. Glassy ones have 0.15 to 0.4 of it, and some lie between.", "The hybrid's gaps of these glasses can miss those of real films by about 2 eV either way. Silica's is 9.9 eV against a measured 8.9 (Afanas'ev and Stesmans, 2000)."], "quench_ps": 14.4, "partly_crystallised": false, "density_g_cm3": 4.019, "optical_permittivity_zz": 4.854, "gap_ev": {"r2scan": 3.363, "hse06": 4.565, "dielectric_dependent_pbe0": 4.907, "dielectric_dependent_pbe0_with_vibrations": 4.475}, "cations": {"Dy": {"anions_around": 7.25, "median_bond_angstrom": 2.29}, "Ti": {"anions_around": 5.375, "median_bond_angstrom": 1.915}}, "largest_force_left_ev_angstrom": 0.044, "structure_from_learned_potential": {"lattice_angstrom": [[11.105, 0.0, 0.0], [0.0, 11.105, 0.0], [0.0, 0.0, 11.105]], "sites_fractional": [["O", 0.9899, 0.3138, 0.1801], ["Ti", 0.0875, 0.2317, 0.7893], ["O", 0.7279, 0.3363, 0.3188], ["O", 0.9773, 0.7089, 0.327], ["Ti", 0.8889, 0.0432, 0.1512], ["Ti", 0.3122, 0.7678, 0.3848], ["Ti", 0.0904, 0.7353, 0.2084], ["Ti", 0.0024, 0.1239, 0.5324], ["Ti", 0.3926, 0.994, 0.8569], ["Ti", 0.8905, 0.3148, 0.317], ["O", 0.0674, 0.0378, 0.4056], ["O", 0.0255, 0.9336, 0.606], ["O", 0.0679, 0.6179, 0.0925], ["O", 0.0333, 0.3866, 0.7793], ["O", 0.9278, 0.5739, 0.6041], ["O", 0.3357, 0.3631, 0.4279], ["O", 0.1076, 0.8397, 0.0802], ["Ti", 0.2387, 0.5479, 0.0932], ["O", 0.8734, 0.7454, 0.9795], ["O", 0.8833, 0.8945, 0.2107], ["O", 0.4949, 0.7262, 0.5789], ["O", 0.2673, 0.6345, 0.6939], ["O", 0.4038, 0.1992, 0.6018], ["Ti", 0.1911, 0.0408, 0.2769], ["O", 0.2626, 0.0147, 0.9407], ["O", 0.1104, 0.4851, 0.4123], ["O", 0.0684, 0.0686, 0.1554], ["O", 0.5046, 0.9859, 0.9914], ["O", 0.4155, 0.7753, 0.0804], ["O", 0.4523, 0.2628, 0.1241], ["O", 0.2432, 0.6505, 0.9503], ["O", 0.4532, 0.1586, 0.845], ["Ti", 0.3704, 0.0347, 0.5376], ["Ti", 0.7929, 0.7904, 0.3188], ["Ti", 0.6873, 0.5075, 0.3506], ["O", 0.9402, 0.1551, 0.7901], ["O", 0.5754, 0.5072, 0.2298], ["O", 0.4523, 0.8129, 0.3321], ["O", 0.6477, 0.8473, 0.125], ["Ti", 0.1089, 0.9773, 0.9886], ["O", 0.4113, 0.4273, 0.634], ["Ti", 0.4834, 0.4291, 0.1235], ["O", 0.604, 0.3916, 0.003], ["O", 0.3028, 0.0983, 0.3943], ["O", 0.6991, 0.1544, 0.8231], ["O", 0.2305, 0.6528, 0.2496], ["O", 0.1184, 0.1708, 0.6384], ["Ti", 0.1225, 0.2607, 0.1008], ["Dy", 0.5899, 0.1725, 0.002], ["O", 0.5052, 0.2268, 0.366], ["Ti", 0.4111, 0.1555, 0.2485], ["Ti", 0.5883, 0.8167, 0.4787], ["Ti", 0.9897, 0.5824, 0.4515], ["O", 0.8332, 0.0765, 0.5541], ["O", 0.7734, 0.6557, 0.2007], ["Ti", 0.7284, 0.722, 0.0622], ["Ti", 0.0295, 0.723, 0.9479], ["O", 0.9644, 0.2615, 0.4532], ["Ti", 0.613, 0.5038, 0.8771], ["O", 0.1666, 0.862, 0.3117], ["O", 0.8708, 0.493, 0.3724], ["Ti", 0.486, 0.3318, 0.4967], ["Ti", 0.9019, 0.4938, 0.7409], ["O", 0.3262, 0.4555, 0.2104], ["O", 0.8787, 0.8327, 0.4695], ["O", 0.0224, 0.6079, 0.8313], ["Ti", 0.2702, 0.4913, 0.3677], ["Ti", 0.0428, 0.8581, 0.4524], ["O", 0.2355, 0.2079, 0.2089], ["O", 0.5163, 0.9902, 0.4962], ["Dy", 0.2019, 0.8277, 0.6901], ["O", 0.8242, 0.9295, 0.7825], ["O", 0.2572, 0.3114, 0.7967], ["Ti", 0.4175, 0.6953, 0.9404], ["Ti", 0.4072, 0.2817, 0.741], ["O", 0.1067, 0.7247, 0.5178], ["Dy", 0.6713, 0.1119, 0.392], ["Ti", 0.4147, 0.596, 0.6377], ["Ti", 0.8376, 0.9241, 0.6179], ["O", 0.2888, 0.8779, 0.5092], ["O", 0.6309, 0.2333, 0.5564], ["O", 0.3985, 0.5213, 0.0132], ["O", 0.6894, 0.9094, 0.358], ["Ti", 0.835, 0.0626, 0.8728], ["O", 0.5764, 0.3588, 0.771], ["O", 0.1079, 0.1809, 0.954], ["Ti", 0.6967, 0.2673, 0.6996], ["O", 0.3247, 0.996, 0.6994], ["O", 0.0924, 0.8571, 0.8585], ["O", 0.3339, 0.9983, 0.1938], ["O", 0.6861, 0.6842, 0.4101], ["Dy", 0.1935, 0.5001, 0.8233], ["O", 0.7658, 0.5295, 0.8335], ["O", 0.3902, 0.8196, 0.8376], ["O", 0.8227, 0.3628, 0.6769], ["O", 0.8429, 0.1407, 0.2776], ["O", 0.9474, 0.9991, 0.9831], ["O", 0.1735, 0.4118, 0.0277], ["O", 0.6887, 0.8642, 0.5976], ["Ti", 0.4936, 0.9115, 0.1401], ["O", 0.6031, 0.6482, 0.977], ["O", 0.4841, 0.5863, 0.7957], ["O", 0.3408, 0.6125, 0.456], ["O", 0.5849, 0.4642, 0.4703], ["O", 0.767, 0.0954, 0.0406], ["O", 0.5514, 0.0664, 0.2123]]}, "structure_after_r2scan": {"lattice_angstrom": [[11.135, -0.071, 0.113], [-0.071, 10.935, 0.047], [0.113, 0.047, 11.205]], "sites_fractional": [["O", 0.9907, 0.3162, 0.1783], ["Ti", 0.0911, 0.2292, 0.788], ["O", 0.7281, 0.3447, 0.2969], ["O", 0.9756, 0.7097, 0.3289], ["Ti", 0.8854, 0.0467, 0.1502], ["Ti", 0.3117, 0.7698, 0.3822], ["Ti", 0.0911, 0.7358, 0.2108], ["Ti", 0.9999, 0.1318, 0.5308], ["Ti", 0.3941, 0.9918, 0.8587], ["Ti", 0.8895, 0.3203, 0.3115], ["O", 0.0661, 0.0408, 0.4074], ["O", 0.0267, 0.929, 0.6108], ["O", 0.0667, 0.6143, 0.0979], ["O", 0.0355, 0.3841, 0.7845], ["O", 0.9298, 0.5697, 0.6061], ["O", 0.3381, 0.3641, 0.4301], ["O", 0.1024, 0.8411, 0.0828], ["Ti", 0.2368, 0.5471, 0.095], ["O", 0.8726, 0.7401, 0.9884], ["O", 0.8753, 0.8946, 0.2068], ["O", 0.4877, 0.7324, 0.5777], ["O", 0.2657, 0.6322, 0.6956], ["O", 0.4074, 0.1985, 0.6003], ["Ti", 0.189, 0.0456, 0.2783], ["O", 0.2661, 0.0119, 0.9461], ["O", 0.1101, 0.4815, 0.4107], ["O", 0.0668, 0.0719, 0.1573], ["O", 0.5011, 0.9867, 0.9932], ["O", 0.4141, 0.7711, 0.0794], ["O", 0.4529, 0.2605, 0.1232], ["O", 0.2402, 0.6524, 0.9529], ["O", 0.4561, 0.158, 0.8409], ["Ti", 0.3687, 0.0344, 0.5395], ["Ti", 0.7959, 0.791, 0.3245], ["Ti", 0.6912, 0.5134, 0.3326], ["O", 0.9452, 0.1494, 0.7941], ["O", 0.5711, 0.5124, 0.2198], ["O", 0.4493, 0.8185, 0.3229], ["O", 0.6439, 0.8443, 0.124], ["Ti", 0.1078, 0.9788, 0.9855], ["O", 0.4215, 0.4284, 0.6289], ["Ti", 0.4808, 0.4296, 0.1189], ["O", 0.6006, 0.3917, 0.9965], ["O", 0.3046, 0.0966, 0.3942], ["O", 0.7008, 0.1488, 0.8217], ["O", 0.2315, 0.6555, 0.2486], ["O", 0.1162, 0.1775, 0.633], ["Ti", 0.1222, 0.2553, 0.1016], ["Dy", 0.5891, 0.173, 0.9969], ["O", 0.5071, 0.2291, 0.3627], ["Ti", 0.4125, 0.1534, 0.2496], ["Ti", 0.5951, 0.8219, 0.4861], ["Ti", 0.9914, 0.5797, 0.4529], ["O", 0.8353, 0.0784, 0.5651], ["O", 0.7676, 0.6503, 0.2083], ["Ti", 0.7237, 0.7172, 0.0673], ["Ti", 0.0283, 0.7198, 0.9548], ["O", 0.9578, 0.2666, 0.4504], ["Ti", 0.6135, 0.5041, 0.8711], ["O", 0.1658, 0.8638, 0.3139], ["O", 0.8704, 0.4935, 0.3726], ["Ti", 0.4933, 0.3359, 0.4915], ["Ti", 0.9051, 0.4926, 0.7448], ["O", 0.3253, 0.4552, 0.209], ["O", 0.8813, 0.84, 0.4697], ["O", 0.0223, 0.6063, 0.8358], ["Ti", 0.2711, 0.4893, 0.3672], ["Ti", 0.0461, 0.8584, 0.4564], ["O", 0.2339, 0.2102, 0.2123], ["O", 0.5166, 0.9901, 0.5001], ["Dy", 0.2003, 0.826, 0.6918], ["O", 0.8266, 0.9237, 0.7875], ["O", 0.2602, 0.3109, 0.7934], ["Ti", 0.4173, 0.6932, 0.9399], ["Ti", 0.4108, 0.2817, 0.7374], ["O", 0.1044, 0.7188, 0.5162], ["Dy", 0.6689, 0.1144, 0.3885], ["Ti", 0.4139, 0.5982, 0.6386], ["Ti", 0.8433, 0.9229, 0.6248], ["O", 0.2836, 0.8778, 0.5096], ["O", 0.6361, 0.2396, 0.5496], ["O", 0.3932, 0.5188, 0.0083], ["O", 0.6922, 0.9128, 0.363], ["Ti", 0.8352, 0.0594, 0.8766], ["O", 0.5818, 0.3576, 0.7661], ["O", 0.111, 0.1765, 0.9535], ["Ti", 0.6995, 0.2616, 0.6964], ["O", 0.3207, 0.9949, 0.7008], ["O", 0.0917, 0.8585, 0.8622], ["O", 0.3321, 0.9995, 0.1928], ["O", 0.6869, 0.6885, 0.4142], ["Dy", 0.1942, 0.4988, 0.83], ["O", 0.7671, 0.5344, 0.8291], ["O", 0.3894, 0.8175, 0.8358], ["O", 0.8295, 0.3543, 0.6845], ["O", 0.8411, 0.1428, 0.279], ["O", 0.9451, 0.9991, 0.9876], ["O", 0.1734, 0.4086, 0.0283], ["O", 0.6932, 0.8582, 0.6045], ["Ti", 0.4882, 0.9081, 0.1445], ["O", 0.6019, 0.6462, 0.9761], ["O", 0.4833, 0.5855, 0.7944], ["O", 0.3382, 0.6141, 0.4537], ["O", 0.5881, 0.4681, 0.4547], ["O", 0.7658, 0.1005, 0.0412], ["O", 0.5509, 0.0627, 0.2155]]}, "run_times": ["r²SCAN and HSE06 on the channel's crystal in our DFT code (8 atoms): 49 s on 16 vCPUs (AMD EPYC).", "melt and quench of the insulator on the channel with PET-MAD, 10 runs (224 atoms): 510 to 1,160 s each on 16 vCPUs (AMD EPYC, Intel Xeon).", "r²SCAN relaxation of the stack in our DFT code, 10 runs (224 atoms): 182 to 476 s each on 16 vCPUs (AMD EPYC, Intel Xeon).", "melt, quench and vibrations of the glass with PET-MAD, on its energy's gradient, 6 runs (106 atoms): 3,571 to 3,688 s each on 4 vCPUs (AMD EPYC).", "r²SCAN relaxation of the glass in our DFT code, 6 runs (106 atoms): 154 to 580 s each on 16 vCPUs (AMD EPYC).", "levels of the glass in our DFT code, once with HSE06 and twice with dielectric-dependent PBE0, 6 runs (106 atoms): 345 to 562 s each on 16 vCPUs (AMD EPYC, Intel Xeon)."]}